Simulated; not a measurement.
{"formula": "FeBAs2O6", "space_group": "C2/c", "property": "magnetic ground state among collinear orders", "method": {"name": "r²SCAN+U+rVV10 (U = 2.5 eV on Fe)", "program": "dft", "known_error": "On oxides and halides with a U in our tests, it told rightly whether a magnet has a net moment or is an antiferromagnet in 158 of 184, missed measured ordered moments by 0.3 μB on average, and gave an order to 10 of 11 that really have none. Its competing phases and elements may have used any of our builds. Put on one zero, their energies agreed within 0.13 meV per atom in nine of ten, but about one magnetic run in fifty ended in another state."}, "notes": ["The moments are spins alone, and a site's is that within a sphere whose radius is about 0.4 of its atom's shortest bond.", "A label such as O1 counts that element's sites, in the structure's order.", "In our tests on oxides, the gap in r²SCAN with a U missed measured ones by 0.5 eV on average, and was about as often too wide as too narrow."], "caution": "Some of these results are doubtful; see the notes after them.", "structure": {"cell": {"a": 13.879, "b": 7.992, "c": 4.903, "beta": 110.89}, "sites": [["Fe", "4e", 0, 0.1146, 0.25], ["B", "4e", 0, 0.8013, 0.25], ["As", "8f", 0.1827, 0.3653, 0.1566], ["O", "8f", 0.0488, 0.2973, 0.0214], ["O", "8f", 0.0742, 0.0918, 0.6798], ["O", "8f", 0.1707, 0.4325, 0.492]], "relaxed_in": "r²SCAN+U+rVV10 (U = 2.5 eV on Fe)", "starting_structure": "a calculated one from the Alexandria database"}, "values": {"magnetic_order": "antiferromagnetic", "kind_of_order_is_decided_in_this_method": true, "net_moment_μB_per_formula_unit": 0.0, "site_moments_μB": {"Fe": [3.95, -3.95], "O1": [0.05, -0.05]}, "list_of_orders": [{"order": "spins opposed in all of the Fe–Fe pairs at 3.05 Å, all at 6.66 Å and none at 6.85 Å", "energy_meV_per_magnetic_atom": -7.4}, {"order": "the ground state's order (spins opposed in all of the Fe–Fe pairs at 3.05 Å, all at 6.66 Å and all at 6.85 Å)", "energy_meV_per_magnetic_atom": -7.3}, {"order": "spins opposed in all of the Fe–Fe pairs at 3.05 Å, none at 6.66 Å and half at 6.85 Å", "energy_meV_per_magnetic_atom": -7.2}, {"order": "spins opposed in half of the Fe–Fe pairs at 3.05 Å, half at 6.66 Å and half at 6.85 Å", "energy_meV_per_magnetic_atom": -3.9}, {"order": "parallel spins", "energy_meV_per_magnetic_atom": 0}]}, "ground_state": {"method": "r²SCAN+U+rVV10", "program": "dft", "energy_above_hull_meV_per_atom": 139}, "notes_on_the_results": {"notes": ["By their coarse meshes of k-points, the list's energies can be several meV off.", "Spins are opposed in all of the Fe–Fe pairs at 3.06 Å. The spins form alternating (001) layers, 2.3 Å apart.", "This is the lowest state found from ten collinear starts. The list's distances and energies, per Fe, are from rougher runs with fewer k-points, on the structure relaxed from parallel spins. With the two compared states relaxed and with the full k-points, this state lies 8.8 meV per Fe below parallel spins. The order that is lowest in the list has no final run to set against this one, so the pattern of the opposed spins is in doubt. The list leaves out further states, from −3.8 up."]}}